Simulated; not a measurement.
{"formula": "AgInTe2", "space_group": "I-42d", "property": "a calculation that gave no result", "of": "the gap in a hybrid whose exact exchange follows the crystal's screening at every distance", "method": {"name": "a range-separated dielectric-dependent hybrid, starting from the crystal as relaxed in r²SCAN+rVV10", "program": "dft", "in_general": "DD-RSH-CAM (Chen et al., 2018, Phys. Rev. Materials 2, 073803) has full exact exchange at short range, and at long range a share 1/ε∞, by r²SCAN. Elements beyond Ni bring spin–orbit coupling, except beside some lanthanides. Zero-point motion is omitted. On 37 semiconductors without O or Cu, at measured cells, its mean error was 0.16 eV, and plain HSE06's 0.22. Many oxides' gaps are 0.5 to 1 eV too wide. The DFT code gives the permittivity, the screening and the levels. Our own scripts fit the range, and find the band edges, taking levels between the k-mesh's points from a like hybrid of shorter range."}, "notes": ["Its times may leave out other runs that it had begun."], "structure": {"cell": {"a": 6.481, "c": 12.74}, "sites": [["Ag", "4a", 0, 0, 0], ["In", "4b", 0, 0, 0.5], ["Te", "8d", 0.2459, 0.25, 0.125]], "relaxed_in": "r²SCAN+rVV10", "starting_structure": "a measured one from the Crystallography Open Database"}, "notes_on_the_results": {"notes": ["The permittivity in r²SCAN didn't converge, so there is no share of exact exchange to take from it. Its last run gave 9.8 on average, which can't be trusted."]}, "run_times": {"this_calculation": ["r²SCAN DFPT permittivity and Born charges with their ground state, 2 runs (8 atoms): 5.5 min (147 k-points, 320-point k-mesh for the field's response in a reduced basis) and 19 min (600 k-points, 1,920-point k-mesh for the field's response in a reduced basis) on 16 vCPUs (Intel Xeon)."]}}